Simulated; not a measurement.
{"formula": "Mg2Cu3Ga2", "space_group": "C2/m", "property": "relaxed structure and formation energy", "method": {"name": "r²SCAN", "program": "dft", "known_error": "On alloys and other crystals with few anions or none in our tests, it missed measured formation enthalpies by 0.05 eV per atom and volumes by 1.5% on average. Its competing phases and elements may have used any of our builds. Put on one zero, their energies agreed within 0.13 meV per atom in nine of ten, but about one magnetic run in fifty ended in another state."}, "notes": ["A learned potential took the relaxation's first steps, and DFT finished it. No distortion of lower symmetry was looked for, except any that an order of spins or orbitals brings, so the crystal may be unstable against one.", "The hull is built from a list of measured and predicted phases of these elements, in the same method. Most of those were relaxed by a learned potential and then loosely by DFT, which in a few left the potential's cell as it was.", "In our tests the cohesive energies of 22 transition metals missed by 0.4 eV per atom on average, and a compound carries its elements' errors in proportion.", "The states at the Fermi level are averaged over about 0.1 eV.", "A label such as Cu1 counts that element's sites, in the structure's order.", "The formation energy is relative to hcp Mg, fcc Cu and α-Ga.", "Our list of phases has no other structure of this formula, so none was compared."], "structure": {"cell": {"a": 9.215, "b": 4.062, "c": 6.255, "beta": 113.26}, "sites": [["Mg", "4i", 0.3542, 0, 0.2543], ["Cu", "2a", 0, 0, 0], ["Cu", "4i", 0.1151, 0, 0.4316], ["Ga", "4i", 0.363, 0, 0.7878]], "relaxed_in": "r²SCAN", "before_relaxation": {"source": "a calculated one from the Alexandria database", "space_group": "C2/m", "cell": {"a": 9.394, "b": 4.097, "c": 6.234, "beta": 111.92}, "sites": [["Mg", "4i", 0.3566, 0, 0.2533], ["Cu", "2a", 0, 0, 0], ["Cu", "4i", 0.1143, 0, 0.4332], ["Ga", "4i", 0.3594, 0, 0.7847]]}}, "values": {"formation_energy_eV_per_atom": -0.141, "energy_above_hull_meV_per_atom": 80, "cohesive_energy_eV_per_atom": 3.11, "band_gap_eV": 0.0, "states_at_fermi_level_per_eV_per_atom": 0.23, "unenhanced_sommerfeld_coefficient_mJ_per_K2_per_mol_of_atoms": 0.55, "density_g_per_cm3": 5.85, "volume_Å3_per_atom": 15.36, "magnetic_order": "none", "dimensions_of_bonding": 3, "is_polar": false, "nearest_neighbours_Å": {"Cu–Cu": 2.48, "Cu–Ga": 2.48, "Mg–Ga": 2.72}, "neighbours": {"Mg": "4 Ga (1 at 2.72, 2 at 2.79 and 1 at 2.95 Å), 8 Cu at 2.76 to 3.19 Å and 1 Mg at 3.18 Å", "Cu1": "2 Cu at 2.48 Å, 4 Ga at 2.48 Å and 6 Mg (2 at 3.01 and 4 at 3.19 Å) [distorted icosahedron]", "Cu2": "2 Cu at 2.48 and 2.58 Å, 3 Ga (1 at 2.48 and 2 at 2.50 Å) and 5 Mg (2 at 2.76, 1 at 2.83 and 2 at 3.00 Å)", "Ga": "5 Cu (3 at 2.48 and 2 at 2.50 Å), 4 Mg (1 at 2.72, 2 at 2.79 and 1 at 2.95 Å) and 1 Ga at 2.85 Å"}, "lowest_mixture_of_other_formulas": [{"formula": "Mg2Cu3Ga", "space_group": "P6_3/mmc", "share_of_atoms": 0.367, "formation_energy_eV_per_atom": -0.238, "structure_is_from": "Alexandria"}, {"formula": "MgCuGa", "space_group": "Cmcm", "share_of_atoms": 0.367, "formation_energy_eV_per_atom": -0.224, "structure_is_from": "our own calculations"}, {"formula": "Mg2Cu6Ga5", "space_group": "Pm-3", "share_of_atoms": 0.265, "formation_energy_eV_per_atom": -0.191, "structure_is_from": "the Materials Project"}], "energy_above_that_mixture_meV_per_atom": 80}, "notes_on_the_results": {"notes": ["No lower state came from starting with parallel spins."]}, "run_times": {"relaxation_and_ground_state": ["The learned potential PET-MAD, first guess at the structure, which DFT may not use (7 atoms): 13 s on 4 vCPUs (Intel Xeon).", "r²SCAN single point, 4 runs (7 atoms): from 10 s (100 k-points, spin-polarised) to 17 s (288 k-points, spin-polarised, light settings) on 4 vCPUs, summing to 51 s.", "r²SCAN single point (7 atoms, 864 k-points): 8 s on 16 vCPUs (AMD EPYC).", "r²SCAN relaxation, 2 runs (7 atoms): 7 s (400 k-points, 5 steps) and 15 s (864 k-points, 4 steps) on 16 vCPUs.", "r²SCAN single point with band energies (7 atoms, 480 k-points, bands at 546 k-points): 12 s on 16 vCPUs (AMD EPYC).", "Together these used 15 vCPU-minutes."]}}